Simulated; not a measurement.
{"formula": "Cr(BF4)2", "space_group": "C2/c", "property": "magnetic ground state among collinear orders", "method": {"name": "r²SCAN+U (U = 1 eV on Cr)", "program": "dft", "known_error": "On oxides and halides with a U in our tests, it told rightly whether a magnet has a net moment or is an antiferromagnet in 158 of 184, missed measured ordered moments by 0.3 μB on average, and gave an order to 10 of 11 that really have none. Its competing phases and elements may have used one too. Put on one zero, their energies agreed within 0.13 meV per atom in nine of ten, but about one magnetic run in fifty ended in another state."}, "notes": ["The moments are spins alone, and a site's is that within a sphere whose radius is about 0.4 of its atom's shortest bond.", "In our tests on five chlorides and bromides, the gap in r²SCAN with a U was up to 1.5 eV too narrow. We have tested no fluoride, whose gap may be several eV too narrow."], "caution": "Some of these results are doubtful; see the notes after them.", "structure": {"cell": {"a": 9.441, "b": 6.618, "c": 9.23, "beta": 112.28}, "sites": [["Cr", "4e", 0, 0.2423, 0.25], ["B", "8f", 0.1963, 0.0189, 0.5624], ["F", "8f", 0.1377, 0.1749, 0.617], ["F", "8f", 0.1431, 0.0323, 0.3941], ["F", "8f", 0.1387, 0.4634, 0.3795], ["F", "8f", 0.1591, 0.1683, 0.1026]], "relaxed_in": "r²SCAN+U (U = 1 eV on Cr)", "starting_structure": "a calculated one from the Alexandria database"}, "values": {"magnetic_order": "ferromagnetic", "kind_of_order_is_decided_in_this_method": false, "net_moment_μB_per_formula_unit": 4.0, "magnetisation_T": 0.35, "site_moments_μB": {"Cr": 3.2}, "list_of_orders": [{"order": "parallel spins", "energy_meV_per_magnetic_atom": 0}, {"order": "spins opposed in half of the Cr–Cr pairs at 5.20 Å and half at 5.62 Å", "energy_meV_per_magnetic_atom": 0.1}, {"order": "spins opposed in all of the Cr–Cr pairs at 5.20 Å and all at 5.62 Å", "energy_meV_per_magnetic_atom": 0.2}, {"order": "spins opposed in half of the Cr–Cr pairs at 5.20 Å and none at 5.62 Å", "energy_meV_per_magnetic_atom": 0.3}]}, "ground_state": {"method": "r²SCAN+U", "program": "dft", "energy_above_hull_meV_per_atom": 11}, "notes_on_the_results": {"notes": ["By their coarse meshes of k-points, the list's energies can be several meV off.", "The lowest orders that were compared lie within 1 meV per magnetic atom of each other, so in this method the crystal would order only below about 10 K, if at all, unless other pairs of spins couple more strongly.", "The crystal lies 11 meV per atom above another structure of this formula, one from our own calculations in space group C2/m.", "The magnetic order is undecided, since the lowest states are too close to rank with confidence. One of them has opposed spins and no net moment, and the values are for another.", "This is the lowest state found from ten collinear starts. The list's distances and energies, per Cr, are from rougher runs with fewer k-points, on the structure relaxed from parallel spins. With the full k-points, and relaxed only where that promised a gain, the best other state of short period lies 0.2 meV per Cr higher. An order that turns over less often, as with two layers up and two down, lies closer to parallel spins, at +0.1 meV per Cr with the full k-points, but isn't counted as the best other state. The gap depends on the order: in r²SCAN+U and on the same k-points, another state, with opposed spins and no net moment, has a gap that is 0.08 eV wider. In the rougher runs, an opposed order at +0.3 meV per Cr has a gap in r²SCAN+U that is 0.16 eV wider than parallel spins'. The list leaves out further states, from +0.3 up.", "The electrons with a U may settle in several states, and this is the lowest that a search found in this cell."]}}